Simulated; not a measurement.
{"formula": "LaPd7O12", "space_group": "Im-3", "property": "relaxed structure and formation energy", "method": {"name": "r²SCAN", "program": "dft", "known_error": "On oxides and halides in our tests, it missed measured formation enthalpies by 0.07 eV per atom and volumes by 1% on average. Its competing phases and elements may have used any of our builds. Put on one zero, their energies agreed within 0.13 meV per atom in nine of ten, but about one magnetic run in fifty ended in another state."}, "notes": ["A learned potential took the relaxation's first steps, and DFT finished it. No distortion of lower symmetry was looked for, except any that an order of spins or orbitals brings, so the crystal may be unstable against one.", "The hull is built from a list of measured and predicted phases of these elements, in the same method. Most of those were relaxed by a learned potential and then loosely by DFT, which in a few left the potential's cell as it was.", "In our tests the cohesive energies of 22 transition metals missed by 0.4 eV per atom on average, and a compound carries its elements' errors in proportion.", "The states at the Fermi level are averaged over about 0.1 eV.", "A label such as Pd1 counts that element's sites, in the structure's order.", "The formation energy is relative to double hcp La, fcc Pd (ferromagnetic in r²SCAN, unlike the real metal; the moments lower that metal by about 10 meV per Pd atom) and O₂ molecules.", "Our list of phases has no other structure of this formula, so none was compared.", "Without a U, r²SCAN can turn an insulating oxide or halide with moments into a metal.", "r²SCAN can give a metal moments that are too large, or that the real one lacks, and can choose the wrong order."], "caution": "Some of these results are doubtful; see the notes after them.", "values": {"formation_energy_eV_per_atom": -0.934, "energy_above_hull_meV_per_atom": 6, "cohesive_energy_eV_per_atom": 4.27, "band_gap_eV": 0.0, "states_at_fermi_level_per_eV_per_atom": 0.4, "unenhanced_sommerfeld_coefficient_mJ_per_K2_per_mol_of_atoms": 0.93, "density_g_per_cm3": 7.98, "volume_Å3_per_atom": 11.2, "magnetic_order": "ferromagnetic", "kind_of_order_is_decided_in_this_method": false, "net_moment_μB_per_formula_unit": 1.02, "dimensions_of_bonding": 3, "is_polar": false, "nearest_neighbours_Å": {"Pd–O": 2.0, "La–O": 2.63}, "neighbours": {"La": "12 O at 2.63 Å [LaO₁₂ icosahedron]", "Pd1": "4 O at 2.00 Å [PdO₄ square, angles 80 to 100°]", "Pd2": "6 O at 2.05 Å [PdO₆ octahedron, angles 87 to 93°]", "O": "3 Pd (1 at 2.00 and 2 at 2.05 Å) and 1 La at 2.63 Å"}, "shortest_distances_of_other_pairs_Å": {"La–Pd": 3.31, "Pd–Pd": 3.31}, "lowest_mixture_of_other_formulas": [{"formula": "Pd2O3", "space_group": "Cmmm", "share_of_atoms": 0.5, "formation_energy_eV_per_atom": -0.51, "structure_is_from": "OQMD"}, {"formula": "LaPd2O4", "space_group": "I4_1/a", "share_of_atoms": 0.35, "formation_energy_eV_per_atom": -1.766, "structure_is_from": "the Materials Project"}, {"formula": "PdO2", "space_group": "Pnnm", "share_of_atoms": 0.15, "formation_energy_eV_per_atom": -0.449, "structure_is_by_analogy": true}], "energy_above_that_mixture_meV_per_atom": 6}, "structure": {"cell": {"a": 7.651}, "sites": [["La", "2a", 0, 0, 0], ["Pd", "6b", 0, 0.5, 0.5], ["Pd", "8c", 0.25, 0.25, 0.25], ["O", "24g", 0, 0.1675, 0.2996]], "relaxed_in": "r²SCAN", "before_relaxation": {"source": "a guess, made by putting other elements into another crystal's structure, and relaxing or resizing it with learned potentials", "space_group": "Im-3", "cell": {"a": 7.66}, "sites": [["La", "2a", 0, 0, 0], ["Pd", "6b", 0, 0.5, 0.5], ["Pd", "8c", 0.25, 0.25, 0.25], ["O", "24g", 0, 0.1701, 0.3019]]}}, "notes_on_the_results": {"notes": ["Through its 12 O, La shares faces with 8 Pd, and edges with 6 Pd. Through its 4 O, Pd1 shares edges with 2 La, and corners with 8 Pd (Pd–O–Pd 110°). Through its 6 O, Pd2 shares faces with 2 La, and corners with 12 Pd (Pd–O–Pd 110 to 138°).", "The relaxed crystal is itself among the listed phases, one built by analogy with a form of LaMn₇O₁₂.", "The magnetic order is undecided, since the lowest states are too close to rank with confidence.", "The Pd ions lie on a symmetry axis and, by a rough count from the net moment, may have their d level partly filled. Uniform strains that split it led to no clearly lower state, but no run started from a Jahn–Teller distortion that alternates from ion to ion. So r²SCAN could have missed a gap that needs such a distortion, or an order of the orbitals or charges."]}, "run_times": {"relaxation_and_ground_state": ["The learned potential PET-MAD, first guess at the structure, which DFT may not use (20 atoms): 12 s on 4 vCPUs (AMD EPYC).", "r²SCAN single point, 14 runs (20 atoms): from 7 s (5×5×5 k-mesh, light settings) to 42 s (4×4×4 k-mesh, spin-polarised, light settings) on 4 vCPUs, summing to 4.9 min.", "r²SCAN single point, 10 runs: from 6 s (20 atoms, 8×8×8 k-mesh) to 28 s (40 atoms, 54 k-points, spin-polarised, light settings) on 16 vCPUs, summing to 2.7 min.", "r²SCAN relaxation (20 atoms, 6×6×6 k-mesh, spin-polarised, 6 steps): 17 s on 16 vCPUs (Intel Xeon).", "r²SCAN single point with band energies (20 atoms, 8×8×8 k-mesh, bands at 57 k-points, spin-polarised): 35 s on 16 vCPUs (Intel Xeon).", "Together these used 77 vCPU-minutes."]}}